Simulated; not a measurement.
{"formula": "Cs2RbSr2Br7", "space_group": "I4/mmm", "property": "relaxed structure and formation energy", "method": {"name": "r²SCAN+rVV10", "program": "dft"}, "notes": ["A learned potential took the relaxation's first steps, and DFT finished it. No distortion of lower symmetry was looked for, except any that an order of spins or orbitals brings, so the crystal may be unstable against one.", "The hull is built from a list of measured and predicted phases of these elements, in the same method. Most of those were relaxed by a learned potential and then loosely by DFT, which in a few left the potential's cell as it was.", "A label such as Br1 counts that element's sites, in the structure's order.", "The formation energy is relative to bcc Cs, bcc Rb, fcc Sr (ferromagnetic in r²SCAN+rVV10, unlike the real metal; the moments lower that metal by about 8 meV per Sr atom) and solid Br₂.", "Our list of phases has no other structure of this formula, so none was compared.", "The gap of a halide in r²SCAN+rVV10 is typically 25 to 35% too narrow, by our tests."], "structure": {"cell": {"a": 5.875, "c": 29.508}, "sites": [["Cs", "4e", 0, 0, 0.1798], ["Rb", "2a", 0, 0, 0], ["Sr", "4e", 0, 0, 0.3991], ["Br", "2b", 0, 0, 0.5], ["Br", "4e", 0, 0, 0.2988], ["Br", "8g", 0, 0.5, 0.0941]], "relaxed_in": "r²SCAN+rVV10", "before_relaxation": {"source": "a calculated one from the Alexandria database", "space_group": "I4/mmm", "cell": {"a": 5.992, "c": 30.114}, "sites": [["Cs", "4e", 0, 0, 0.182], ["Rb", "2a", 0, 0, 0], ["Sr", "4e", 0, 0, 0.3993], ["Br", "2b", 0, 0, 0.5], ["Br", "4e", 0, 0, 0.3002], ["Br", "8g", 0, 0.5, 0.0949]]}}, "values": {"formation_energy_eV_per_atom": -2.187, "energy_above_hull_meV_per_atom": 64, "cohesive_energy_eV_per_atom": 3.57, "band_gap_eV": 4.7, "gap_is_direct": false, "least_direct_gap_eV": 4.87, "density_g_per_cm3": 3.54, "volume_Å3_per_atom": 42.43, "magnetic_order": "none", "dimensions_of_bonding": 3, "is_polar": false, "nearest_neighbours_Å": {"Sr–Br": 2.94, "Cs–Br": 3.51, "Rb–Br": 4.04}, "neighbours": {"Cs": "9 Br (1 at 3.51, 4 at 3.87 and 4 at 4.20 Å)", "Rb": "12 Br (8 at 4.04 and 4 at 4.15 Å) [RbBr₁₂ cuboctahedron]", "Sr": "6 Br (4 at 2.94, 1 at 2.96 and 1 at 2.98 Å) [SrBr₆ octahedron, angles 86 to 94°]", "Br1": "2 Sr at 2.98 Å (180° apart) and 4 Rb at 4.15 Å", "Br2": "1 Sr at 2.96 Å and 5 Cs (1 at 3.51 and 4 at 4.20 Å)", "Br3": "2 Sr at 2.94 Å (172° apart), 2 Cs at 3.87 Å and 2 Rb at 4.04 Å"}, "lowest_mixture_of_other_formulas": [{"formula": "RbSr2Br5", "space_group": "P2_1/c", "share_of_atoms": 0.667, "formation_energy_eV_per_atom": -2.347, "structure_is_from": "the Materials Project"}, {"formula": "CsBr", "space_group": "Pm-3m", "share_of_atoms": 0.333, "formation_energy_eV_per_atom": -2.06, "structure_is_from": "the Materials Project"}], "energy_above_that_mixture_meV_per_atom": 64}, "notes_on_the_results": {"notes": ["Through its 6 Br, Sr shares corners with 5 Sr (Sr–Br–Sr 172 to 180°). That count leaves out Cs and Rb.", "No moments survive from a start with parallel spins.", "The band gap is indirect, from the zone-boundary point k = (0.5, 0.5, 0) to Γ. The least direct gap lies at Γ. Here k is in the reciprocal axes of the conventional cell."], "on_the_method": {"known_error": "On compounds with a large volume per atom in our tests, it missed measured formation enthalpies by 0.06 eV per atom and volumes by 1.7% on average. Its competing phases and elements may have used any of our builds. Put on one zero, their energies agreed within 0.13 meV per atom in nine of ten, but about one magnetic run in fifty ended in another state."}}, "run_times": {"relaxation_and_ground_state": ["The learned potential PET-MAD, first guess at the structure, which DFT may not use (12 atoms): 8 s on 4 vCPUs (AMD EPYC).", "r²SCAN+rVV10 single point (12 atoms, 25 k-points, spin-polarised): 14 s on 4 vCPUs (AMD EPYC).", "r²SCAN+rVV10 relaxation (12 atoms, 25 k-points, 6 steps): 26 s on 4 vCPUs (Intel Xeon).", "r²SCAN+rVV10 relaxation (12 atoms, 100 k-points, 2 steps): 11 s on 16 vCPUs (Intel Xeon).", "r²SCAN+rVV10 single point with band energies (12 atoms, 25 k-points, bands at 26 k-points): 9 s on 16 vCPUs (Intel Xeon).", "r²SCAN+rVV10 single point with band energies, 2 runs (12 atoms, 25 k-points): 16 s (bands at 14 k-points) and 27 s (bands at 15 k-points) on 4 vCPUs (Intel Xeon).", "Together these used 11 vCPU-minutes."]}}